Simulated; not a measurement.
{"formula": "FeNiPt", "space_group": "C2", "property": "plasma frequency and Fermi velocity", "method": {"name": "r²SCAN", "program": "The DFT code and BoltzTraP2 26.3.1", "known_error": "In our tests on 28 metals, its plasma frequencies missed the measured ones by 13% in the median and were mostly too high, most of all in the magnets Fe and FeSn, at 1.7 and 2.6 times the measured."}, "notes": ["BoltzTraP2 interpolated the bands from 5700 irreducible k-points. The sums over the Fermi surface are at 300 K, without spin–orbit coupling. The plasma frequency is Drude's, unscreened. All electrons are taken to have one mean free path λ, which isn't calculated. Correlations that make electrons heavier are left out.", "These are the figures of the magnetic order that is given, and can change much with that order.", "The remaining notes are on the crystal's structure and ground state.", "r²SCAN puts the magnetic metals Cr, Fe and Co too low in energy beside many of their compounds, so one that has been made can seem unstable, most of all where that element is among its competing phases.", "r²SCAN can give a metal moments that are too large, or that the real one lacks, and can choose the wrong order."], "values": {"plasma_frequency_eV": 5.16, "rms_fermi_velocity_1e5_m_per_s": 4.56, "resistivity_times_mean_free_path_1e-16_ohm_m2": 11.1, "lowest_plasma_frequency_eV": 4.99, "highest_plasma_frequency_eV": 5.26, "resistivity_times_mean_free_path_along_best_axis_1e-16_ohm_m2": 10.0, "resistivity_times_mean_free_path_along_worst_axis_1e-16_ohm_m2": 11.7, "spin_polarisation_of_current_percent": 62}, "structure": {"cell": {"a": 4.554, "b": 7.839, "c": 4.605, "beta": 110.73}, "sites": [["Fe", "2a", 0, 0, 0], ["Fe", "2b", 0, 0.1878, 0.5], ["Ni", "2a", 0, 0.3322, 0], ["Ni", "2b", 0, 0.5105, 0.5], ["Pt", "2a", 0, 0.662, 0], ["Pt", "2b", 0, 0.8528, 0.5]], "relaxed_in": "r²SCAN", "starting_structure": "a calculated one from the Alexandria database"}, "ground_state": {"method": "r²SCAN", "program": "dft", "energy_above_hull_meV_per_atom": 53, "magnetic_order": "ferromagnetic"}, "notes_on_the_results": {"notes": ["The plasma frequency is 5.26 eV along b, 5.23 at 8° from [10−1] and 4.99 at 7° from [101], with a root mean square of 5.16.", "The resistivity times λ is 10.0 × 10⁻¹⁶ Ω m² at 19° from c, 11.6 along b and 11.7 at 19° from the normal to the bc plane, with a harmonic mean of 11.1.", "The mean plasma frequency is 4.64 eV for the majority spin and 2.25 eV for the minority spin, which add in squares. In these sums the two spins have 0.15 and 0.48 states per eV and atom, with root-mean-square velocities of 8.38 and 2.28 × 10⁵ m/s. With one relaxation time, the current's spin polarisation is 62%, in favour of the majority spin."]}, "run_times": {"this_property": ["r²SCAN single point with band energies, 20 runs (6 atoms, 11×11×11 k-mesh, spin-polarised): from 25 s (bands at 462 k-points) to 72 s (bands at 570 k-points) on 16 vCPUs, summing to 14 min.", "BoltzTraP2, band interpolation and Boltzmann transport, 3 runs (6 atoms): from 26 s (10 bands, 706 irreducible k-points) to 36 s (11 bands, 1,845 irreducible k-points) on 4 vCPUs (AMD EPYC), summing to 89 s.", "BoltzTraP2, band interpolation and Boltzmann transport (6 atoms, 11 bands, 5,700 irreducible k-points): 94 s on 32 vCPUs (AMD EPYC).", "Together these used 4.6 vCPU-hours."]}}